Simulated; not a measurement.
{"step": "Ru(C6H6)(tmm)* → Ru(cyclo[CCHCHCHCHCH])(tmm)* + H*", "covered_by": "O*, 16 in the cell, or 10.1 a nm²", "abbreviations": {"tmm": "trimethylenemethane, C4H6", "C6H6": "benzene, C6H6"}, "face": "Ru(0001)", "about": "Part of a network of reactions for the thermal atomic layer deposition of Ru on itself. The slab was cut from the crystal at rev-vdW-DF2's lattice (a = 2.711, c = 4.276 Å), and is 6.4 Å thick, with its lowest 50% of atoms held. In rev-vdW-DF2's tests of this slab with Cl, CO and an adatom, a finer k-mesh than the energies' moved an energy of adsorption by up to 0.01 eV (0.5%), a wider cell (where the site was the same) by 0.01 eV (0.6%), and more held layers by 0.07 eV (3.3%), where the percentages are of those energies' mean size.", "method": "Plane-wave PAW DFT in our DFT code. rev-vdW-DF2 made the structures and vibrations, from starts that learned potentials proposed, and r²SCAN+rVV10, optB88-vdW and RPBE are single points on those structures. optB88-vdW is close kin to rev-vdW-DF2, so their agreement shows little. RPBE has no dispersion, so it binds large fragments too weakly, to the slab and to each other. A star marks what is adsorbed. Energies are electronic, with no zero-point energy unless they say so. PET-MAD ran with D3 dispersion. The slab is Ru100, with its lowest 50 atoms held, in a cell of 1.59 nm² by 27.5 Å, with a dipole correction. Its k-mesh is 2×2 shifted for structures and 3×3 shifted for energies, which are extrapolated from a Gaussian smearing of 0.2 eV. Each energy had a search for lower electronic states. rev-vdW-DF2's also tested for a magnet, and the other methods have spin only where it found one. In a bond or a structure the slab's atoms are marked (s) and the layer's (l), and z is from the slab's highest atom under the layer alone. Atoms count as bonded within 1.22 times the sum of their covalent radii plus 0.1 Å, and hollows of different stacking aren't told apart. Wavenumbers are with the slab held still, so by the reduced mass the stretch of a bond to one of its atoms is too low, by up to about half where that atom is much the lighter. The layer is held still too, so the stretch of a heavy atom's bond to one of its light atoms can be several times too low. The layer's copies are spectators, and whatever the equation names is added to them. Every structure has that same count, which stay whole on the slab but are arranged anew, and its energy is taken against the layer alone, as its own search arranged it, which needn't be the lowest way. What is added can squeeze the spectators into the rest of a small cell, which can cost more than on a wide face at this coverage. Only a metal atom that is added, bare or in a complex, may bond to spectators, and not if one of its ligands is their like. Any other bond to one counts as another species, and so as another step. Whether such a layer would form, or last at a process's temperature, isn't tested here. Each reactant and product is at its lowest found, in a cell of its own with the whole layer. But Ru(C6H6)(tmm)* was sought by landing the free molecule, so a lower form may lie behind a barrier. A path may pass through such a form, and the values still count from the given one.", "the_layer_alone_in_rev-vdW-DF2": {"copies_by_their_bonds": {"O to 3 Ru": 16}}, "search": "The learned potential PET-MAD began 18 scans and 40 guesses with the bonds half made, tried tops in 64 further arrangements of the spectators, and refined the lowest. DFT tried 1 of its lowest paths, and a lower one may exist. Moves between sites, of the spectators too, are taken to be faster than the step.", "known_errors": ["Against 15 barriers of small molecules on Ru, Rh, Ir and NiAl, derived from measurements (three are those of functionals that match molecular beams, one of them RPBE), the mean absolute error was 0.41 eV (46% of the mean size) in rev-vdW-DF2, 0.50 (55%) in r²SCAN+rVV10, 0.35 (39%) in optB88-vdW and 0.16 (18%) in RPBE. On average rev-vdW-DF2 put the 7 from the gas 0.56 eV (77%) too low, the 5 splittings on the surface 0.29 eV (31%) too low and the 3 recombinations 0.28 eV (22%) too high. In rev-vdW-DF2, 29 differences between them of over 0.2 eV (0.87 on average) were 58% off, and 86% had the right sign. So rev-vdW-DF2 missed our pass mark (0.2 eV and 25%, with differences under 50% off and 85% right in sign). RPBE met it. Trends between faces are barely tested. No measured case had a halogen, a precursor or a large ligand, or was on Mo or a silicide.", "In all 26 whole reactions that were checked against tabulated enthalpies (of metal halides, carbonyls and RuO₄), all four methods put the way from the gaseous precursor to the film too far uphill, by a mean 1.6 to 1.9 eV a molecule (47% to 57% of the mean size). Their spread doesn't show this error, and how it's shared among the steps is unknown.", "That check is of clean faces. Among spectators only two values were checked, water's binding among O on Ru and CO's barrier to burning among O on Rh (with 0.44 of a layer, against the measured 0.5), and the mean absolute error was 0.18 eV (20% of the mean size) in rev-vdW-DF2, 0.33 (37%) in r²SCAN+rVV10, 0.18 (21%) in optB88-vdW and 0.27 (30%) in RPBE. These are too few for a pass.", "A lower arrangement may exist. A fragment that is no step's reactant has seldom had such a start.", "Of 161 random states and tops on covered faces, a search twice as long from another seed found one lower by over 0.1 eV for 29 (18%), by 1.12 eV at most, and only a higher one for 25. It found one for 1 of the 2 that had none.", "In 14 random cases with no spin in the narrower cells, VASP's r²SCAN+rVV10 gave the saddles' heights over their two ends within 0.008 eV of this program's on average (1.0% of their mean size), and 0.04 eV at worst."], "outcome": "The top is a saddle that was converged on DFT's forces, with a negative curvature along its mode. DFT relaxations from its two sides gave the structures before and after it. Those could stop at 0.05 eV/Å, so either may be a shelf and no true minimum.", "top_above_the_reactants_eV": {"covered": {"rev-vdW-DF2": 0.95, "r²SCAN+rVV10": 1.0, "optB88-vdW": 1.01, "RPBE": 1.13, "range": "0.18 eV, 18% of their mean size (0.06 eV without RPBE)"}, "clean": {"rev-vdW-DF2": 0.7, "r²SCAN+rVV10": 0.69, "optB88-vdW": 0.78, "RPBE": 0.75}}, "top_above_the_free_molecule_eV": {"covered": {"rev-vdW-DF2": -0.11, "r²SCAN+rVV10": -0.38, "optB88-vdW": -0.2, "RPBE": 1.66, "range": "2.04 eV, 347% of their mean size (0.27 eV without RPBE)", "signs": "differ, but only by RPBE's"}, "clean": {"rev-vdW-DF2": -1.04, "r²SCAN+rVV10": -1.4, "optB88-vdW": -0.86, "RPBE": 0.94}}, "rise_of_the_top_from_the_clean_face_eV": {"rev-vdW-DF2": 0.93, "r²SCAN+rVV10": 1.02, "optB88-vdW": 0.66, "RPBE": 0.73, "range": "0.36 eV, 43% of their mean size (0.36 eV without RPBE)", "signs": "agree"}, "rates": {"about": "By transition-state theory, at kT/h over the highest in free energy of the top and the two sides, with no tunnelling, diffusion or count of equivalent paths. Where two fragments meet, a constant is per site, and is to be multiplied by both coverages. The adsorbate's atoms vibrate harmonically on a rigid slab, with imaginary modes and those under 50 cm⁻¹ raised to that, which understates the entropy of what is loosely bound. They leave out the layer's own vibrations and the entropy of its arrangements. The products apart have no energy here, so no rise to them is counted.", "°C": [200, 300, 400], "forward": {"rev-vdW-DF2_zero_point_change_to_the_top_eV": -0.17, "rev-vdW-DF2_prefactor_over_the_top_at_300_°C_per_s": "7.3e+12", "log10_rate_constant_per_s": {"rev-vdW-DF2": [4.5, 6.0, 7.1], "r²SCAN+rVV10": [4.0, 5.6, 6.8], "optB88-vdW": [3.9, 5.5, 6.7], "RPBE": [2.6, 4.4, 5.8], "range": [1.9, 1.6, 1.3], "range_without_RPBE": [0.6, 0.5, 0.4]}}, "from_the_gas": {"about": "Of an ideal gas that is trapped at every collision, and then either leaves or takes this step, on 15 sites a nm². It assumes a free way to where the path begins, which may be a ready hole in the layer, so the real chance may be orders of magnitude lower.", "collisions_per_site_and_s_at_10_Pa": [5300.0, 4800.0, 4400.0], "log10_chance_per_collision_if_the_way_in_is_free": {"rev-vdW-DF2": [-2.4, -2.7, -2.8], "r²SCAN+rVV10": [-0.1, -0.5, -0.9], "optB88-vdW": [-1.5, -1.9, -2.2], "RPBE": [-21.3, -18.3, -16.1], "range": [21.2, 17.8, 15.2], "range_without_RPBE": [2.3, 2.2, 1.9]}}}, "in_rev-vdW-DF2": {"apart": {"Ru(C6H6)(tmm)*": "C to 1 Ru", "H*": "H to 3 Ru"}, "along_the_path": {"before": {"eV_against_the_top_on_the_structures_mesh": -0.66, "parting_C22–H23_Å": 1.1, "bonded": "C to 1 Ru"}, "top": {"eV_against_the_top_on_the_structures_mesh": 0.0, "parting_C22–H23_Å": 1.71, "bonded": "C to 1 Ru; H to 1 Ru"}, "after": {"eV_against_the_top_on_the_structures_mesh": -0.16, "parting_C22–H23_Å": 2.32, "bonded": "C to 1 Ru; H to 3 Ru"}}, "at_the_top": {"bonds_to_the_slab_Å": {"C22–Ru(s)": [2.14], "H23–Ru(s)": [1.74]}, "own_bonds_Å": {"Ru1–C2": 2.18, "Ru1–C5": 2.04, "C2–C5": 1.44, "Ru1–C6": 2.19, "C5–C6": 1.44, "Ru1–C9": 2.19, "C5–C9": 1.44, "Ru1–C12": 2.21, "Ru1–C14": 2.25, "C12–C14": 1.42, "Ru1–C16": 2.26, "C14–C16": 1.42, "Ru1–C18": 2.27, "C16–C18": 1.41, "Ru1–C20": 2.19, "C18–C20": 1.42, "Ru1–C22": 2.32, "C12–C22": 1.44, "C20–C22": 1.44}, "bader_charge_e": 0.2, "bader_charges_e": {"Ru1": 0.7, "C2": -0.13, "C5": -0.06, "C6": -0.14, "C9": -0.14, "C12": -0.08, "C14": -0.07, "C16": -0.06, "C18": -0.06, "C20": -0.08, "C22": -0.23}, "work_function_eV": {"the_layer_alone": 6.42, "with_it": 5.15}, "wavenumbers_cm-1": "850i 29 41 65 72 89 130 135 173 184 298 330 338 351 361 390 394 422 430 456 572 603 605 619 728 744 756 759 779 823 877 886 891 905 907 930 933 960 973 980 1004 1007 1013 1047 1129 1150 1249 1323 1323 1334 1359 1375 1407 1438 1444 1453 1460 1478 3030 3037 3045 3067 3097 3112 3117 3118 3126 3132 3148", "to_the_nearest_spectators_Å": ["H13–O(l) 2.20", "H10–O(l) 2.31", "H21–O(l) 2.32"], "structure_Å": "Ru1 0.00 0.00 4.05; C2 0.03 -0.97 6.01; H3 1.02 -0.96 6.48; H4 -0.81 -0.70 6.64; C5 -0.19 -1.85 4.89; C6 0.95 -1.97 4.02; H7 1.95 -2.00 4.46; H8 0.83 -2.49 3.06; C9 -1.46 -1.63 4.25; H10 -1.67 -2.12 3.30; H11 -2.33 -1.38 4.86; C12 1.38 1.28 2.89; H13 2.33 0.96 2.47; C14 1.38 1.77 4.21; H15 2.32 1.83 4.76; C16 0.15 2.11 4.84; H17 0.14 2.42 5.88; C18 -1.06 2.01 4.12; H19 -2.01 2.24 4.60; C20 -1.04 1.47 2.80; H21 -2.01 1.31 2.32; C22 0.18 1.22 2.09; H23 0.10 -0.26 1.25; Ru(s) 0.22 0.92 -0.03; O(l) 2.87 -0.72 1.16; O(l) -1.12 -2.99 1.23; O(l) -2.49 -0.62 1.14"}}, "notes": ["In RPBE the reactant lies above the free molecule at this structure, so barriers and rates from that state mean little there."], "doubts": ["The barrier to getting through the layer from the gas has no estimate here, and may be what limits this step."], "run_times": ["a search for a fragment's layers with the learned potential PET-MAD (137 atoms): 3,325 s on 16 vCPUs (AMD EPYC).", "anneals by molecular dynamics, and relaxations with a learned potential, and not DFT (116 atoms): 103 s on one shared H100.", "relaxations with a learned potential, and not DFT (116 atoms): 1 s on one shared H100.", "rev-vdW-DF2 relaxation of a slab in our DFT code, 4 runs (116 atoms): 72 to 121 s each on 16 vCPUs (AMD EPYC).", "rev-vdW-DF2 single point on a slab in our DFT code, with a search for lower electronic states, 3 runs (116 atoms): 77 to 1,006 s each on 16 vCPUs (AMD EPYC).", "a search for a fragment's poses with the learned potential PET-MAD (123 atoms): 1,322 s on 16 vCPUs (AMD EPYC).", "a search for a step's saddles with the learned potential PET-MAD, 2 runs (123 to 139 atoms): 1,112 to 1,390 s each on 16 vCPUs (AMD EPYC).", "a search for a fragment's poses among spectators with the learned potential PET-MAD (139 atoms): 347 s on 16 vCPUs (Intel Xeon).", "rev-vdW-DF2 search for a saddle and its ends in our DFT code, with the learned potential PET-MAD choosing the steps (139 atoms): 2,030 s on 16 vCPUs (Intel Xeon).", "r²SCAN+rVV10 single point on a slab in our DFT code, with a search for lower electronic states, 2 runs (116 to 139 atoms): 502 to 572 s each on 16 vCPUs (AMD EPYC).", "optB88-vdW single point on a slab in our DFT code, with a search for lower electronic states, 2 runs (116 to 139 atoms): 109 to 152 s each on 16 vCPUs (AMD EPYC).", "RPBE single point on a slab in our DFT code, with a search for lower electronic states, 2 runs (116 to 139 atoms): 77 to 210 s each on 16 vCPUs (AMD EPYC, Intel Xeon).", "a run of our DFT code that needed more memory (139 atoms): 437 s on 16 vCPUs (AMD EPYC).", "rev-vdW-DF2 single point on a slab in our DFT code, with a search for lower electronic states (139 atoms): 500 s on 32 vCPUs (AMD EPYC).", "rev-vdW-DF2 force constants of an adsorbate by finite differences in our DFT code, 4 runs (139 atoms): 1,103 to 2,169 s each on 16 vCPUs (AMD EPYC, Intel Xeon)."]}